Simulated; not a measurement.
{"formula": "CuSO4", "space_group": "P-1", "property": "electric field gradients and quadrupole couplings", "method": {"name": "r²SCAN+U (U = 3 eV on Cu)", "program": "dft", "known_error": "In our tests on 74 crystals, none a known magnet or with a U, 83 quadrupole couplings lay typically 10% from the measured ones, but small ones can be far off, and in four salts with nearly degenerate d orbitals Fe's Mössbauer splittings were mostly 1.6 to 3 times too large."}, "notes": ["The gradients are for atoms at rest. Vzz is the tensor's principal value of largest size. A coupling is the size of eQVzz/h, for the isotope's tabulated quadrupole moment Q (Stone, IAEA, INDC(NDS)-0833, 2021). A site's number counts its element's sites in the structure's order.", "The gradients are those of the magnetic state, whose order, uneven filling of the orbitals or slight distortion can give a site a gradient or an asymmetry that the structure's symmetry forbids. Where it makes a site's atoms differ, the largest is given. An NQR line leaves out the hyperfine field of that order, which would split it.", "The remaining notes are on the crystal's structure and ground state.", "In our tests on ten oxides and oxychlorides of divalent Cu, the gap in r²SCAN with a U missed measured ones by 0.4 eV on average, and was from 1.0 too narrow to 0.4 too wide.", "r²SCAN+U can choose the wrong magnetic order, or give one to a crystal that really has none."], "caution": "The crystal's structure or ground state is in some doubt; see the notes after the results.", "values": {"sites": {"Cu1": {"Vzz_1e21_V_per_m2": -10.9, "asymmetry": 0.04, "Vzz_axis": "at 85° to its shortest bond (to O)", "isotope": "63Cu", "quadrupole_coupling_size_MHz": 57.8, "highest_NQR_line_MHz": 28.9}, "Cu2": {"Vzz_1e21_V_per_m2": -14.7, "asymmetry": 0.05, "Vzz_axis": "at 87° to its shortest bond (to O)", "isotope": "63Cu", "quadrupole_coupling_size_MHz": 78.4, "highest_NQR_line_MHz": 39.2}, "S": {"Vzz_1e21_V_per_m2": -0.66, "asymmetry": 0.56, "isotope": "33S", "quadrupole_coupling_size_MHz": 1.11, "highest_NQR_line_MHz": 0.583}, "O1": {"Vzz_1e21_V_per_m2": 13.9, "asymmetry": 0.39, "isotope": "17O", "quadrupole_coupling_size_MHz": 8.61, "highest_NQR_line_MHz": 2.51}, "O2": {"Vzz_1e21_V_per_m2": 14.4, "asymmetry": 0.36, "isotope": "17O", "quadrupole_coupling_size_MHz": 8.89, "highest_NQR_line_MHz": 2.6}, "O3": {"Vzz_1e21_V_per_m2": 14.5, "asymmetry": 0.24, "isotope": "17O", "quadrupole_coupling_size_MHz": 8.96, "highest_NQR_line_MHz": 2.66}, "O4": {"Vzz_1e21_V_per_m2": 14.2, "asymmetry": 0.38, "isotope": "17O", "quadrupole_coupling_size_MHz": 8.79, "highest_NQR_line_MHz": 2.57}}}, "structure": {"cell": {"a": 4.64, "b": 4.785, "c": 7.426, "alpha": 69.74, "beta": 84.9, "gamma": 74.58}, "sites": [["Cu", "1a", 0, 0, 0], ["Cu", "1h", 0.5, 0.5, 0.5], ["S", "2i", 0.0874, 0.3398, 0.267], ["O", "2i", 0.1591, 0.0478, 0.2224], ["O", "2i", 0.1936, 0.5734, 0.1057], ["O", "2i", 0.2385, 0.5529, 0.7111], ["O", "2i", 0.2462, 0.273, 0.4464]], "relaxed_in": "r²SCAN+U (U = 3 eV on Cu)", "starting_structure": "a calculated one from the Alexandria database"}, "ground_state": {"method": "r²SCAN+U", "program": "dft", "energy_above_hull_meV_per_atom": 25, "magnetic_order": "antiferromagnetic"}, "notes_on_the_results": {"notes": ["By Löwdin's projections, Cu1's d orbitals hold 9.24 electrons, and dxy + dx²−y² − (dxz + dyz)/2 − dz² is −0.66, with z along the axis of Vzz; Cu2's d orbitals hold 9.21 electrons, and dxy + dx²−y² − (dxz + dyz)/2 − dz² is −0.70, with z along the axis of Vzz. These counts move charge from anions to cations, so they compare only between sites with like neighbours, and to about 0.03 electron. A positive imbalance makes Vzz more positive, but uneven p orbitals, which aren't counted, often outweigh it.", "The remaining notes are on the crystal's structure and ground state.", "The crystal lies 25 meV per atom above another structure of this formula, a measured one (COD 9009830) in space group Pnma.", "The electrons with a U may settle in several states, and this is the lowest that a search found in this cell."]}, "run_times": {"this_property": ["r²SCAN+U single point with electric field gradients (24 atoms, 160 k-points, spin-polarised): 43 s on 16 vCPUs (AMD EPYC).", "r²SCAN+U single point (24 atoms, 160 k-points, spin-polarised): 50 s on 16 vCPUs (AMD EPYC).", "Together these used 25 vCPU-minutes."]}}